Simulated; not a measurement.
{"fragment": "Cp", "formula": "C5H5", "abbreviations": {"Cp": "cyclopentadienyl, C5H5"}, "face": "TaSi₂(10-12)", "about": "Part of a network of reactions for the thermal atomic layer deposition of TaSi2 on itself. The slab was cut from the crystal at rev-vdW-DF2's lattice (a = 4.800, c = 6.586 Å), and is 7.6 Å thick, with its lowest 52% of atoms held and Si outermost. In rev-vdW-DF2 it had the lowest surface energy of 24 endings of 6 low-index faces that aren't polar, each in its smallest cell, at chemical potentials midway between those of the film's equilibria with its two neighbouring solids. In rev-vdW-DF2's tests of this slab with Cl, CO and an adatom, a finer k-mesh than the energies' moved an energy of adsorption by up to 0.009 eV (0.6%), a wider cell (where the site was the same) by 0.01 eV (0.7%), and more held layers by 0.06 eV (3.8%), where the percentages are of those energies' mean size.", "method": "Plane-wave PAW DFT. rev-vdW-DF2 made the structures and vibrations, from starts that learned potentials proposed, and r²SCAN+rVV10, optB88-vdW and RPBE are single points on those structures. optB88-vdW is close kin to rev-vdW-DF2, so their agreement shows little, and RPBE has no dispersion, so it binds large fragments too weakly. A star marks what is adsorbed. Each fragment is alone in its cell on a clean face, where a film that grows is crowded and rough. Energies are electronic, with no zero-point energy unless they say so. The slab is Ta27Si60, with its lowest 45 atoms held, in a cell of 1.53 nm² by 22.5 Å, with a dipole correction. Its k-mesh is 2×2 shifted for structures and 3×3 shifted for energies, which are extrapolated from a Gaussian smearing of 0.2 eV. Each energy had a search for lower electronic states. rev-vdW-DF2's also tested for a magnet, and the other methods have spin only where it found one. Free molecules and solids were relaxed in rev-vdW-DF2 too, in cells and meshes of their own, and each method has one cutoff for them and the slab. Atoms count as bonded within 1.22 times the sum of their covalent radii plus 0.1 Å, and hollows of different stacking aren't told apart. Wavenumbers are with the slab held still, so by the reduced mass the stretch of a bond to one of its atoms is too low, by up to about half where that atom is much the lighter.", "search": "The learned potential PET-MAD relaxed 112 starts, which were made by docking it at random sites. It then tried 96 changes to the lowest. Another learned potential relaxed 144 more starts. DFT relaxed 5 of the proposed structures.", "known_errors": ["Against 9 binding energies of H, O and small molecules on Ru, Rh and Ir, derived from measurements, the mean absolute error was 0.33 eV (29% of the mean size) in rev-vdW-DF2, 0.49 (43%) in r²SCAN+rVV10, 0.33 (29%) in optB88-vdW and 0.29 (25%) in RPBE. In rev-vdW-DF2, all of them were too strong. RPBE's error is mostly that of NH₃ and two alkanes, which it binds too weakly or not at all. In rev-vdW-DF2, 7 differences between them of over 0.2 eV (0.61 on average) were 25% off, and 100% had the right sign. So rev-vdW-DF2 missed our pass mark (0.2 eV and 25%, with differences under 50% off and 85% right in sign). Trends between faces are barely tested. No measured case had a halogen, a precursor or a large ligand, or was on Mo or a compound.", "A random 75 early fragments were searched again, about three times as hard and from another seed. In rev-vdW-DF2 that found a state over 0.1 eV lower (3% of a mean formation energy) in 6 of them, by at most 0.8 eV. The larger ones among them had had about 50 to 65 starts on PET-MAD, where later ones have 112."], "first_starts_that_became_something_else_on_PET-MAD": {"cyclo[CCHCHCHCH]* + H*": 3}, "formation_energy_eV": {"reaction": "5 CH4(g) → (Cp)* + 7.5 H2(g)", "rev-vdW-DF2": 5.19, "r²SCAN+rVV10": 5.8, "optB88-vdW": 5.19, "RPBE": 6.64, "range": "1.45 eV, 25% of their mean size (0.61 eV without RPBE)", "signs": "agree"}, "in_rev-vdW-DF2": {"bonded": "C to 1 Ta (×2); C to 1 Si", "bonds_to_the_slab_Å": {"C1–Ta(s)": [2.62], "C3–Si(s)": [1.95], "C9–Ta(s)": [2.76]}, "own_bonds_Å": {"C1–C3": 1.5, "C3–C5": 1.47, "C5–C7": 1.37, "C1–C9": 1.41, "C7–C9": 1.45}, "bader_charge_e": -0.66, "bader_charges_e": {"C1": -0.21, "C3": -0.56, "C5": -0.04, "C7": -0.03, "C9": -0.12}, "work_function_eV": {"clean": 4.94, "with_it": 4.48}, "d_band_centre_of_the_bonded_atoms_when_clean_eV": 0.62, "largest_move_of_a_slab_atom_Å": 0.26, "poses_and_their_eV_above_it_on_the_structures_mesh": [["C to 1 Ta (×2); C to 1 Si", 0.0], ["C to 1 Si; C to 1 Ta (×2)", 0.0], ["C to 1 Si and 1 Ta; C to 1 Si; C to 1 Ta", 0.05], ["C to 1 Ta; C to 1 Si and 1 Ta; C to 1 Si", 0.24], ["C to 1 Si (×2); C to 1 Si and 1 Ta", 0.54]], "structure_Å": "C1 0.00 0.00 1.64; H2 0.66 0.87 1.63; C3 0.52 -1.40 1.84; H4 1.54 -1.53 2.21; C5 -0.59 -2.12 2.46; H6 -0.55 -3.18 2.74; C7 -1.69 -1.31 2.54; H8 -2.67 -1.60 2.90; C9 -1.35 0.00 2.02; H10 -1.97 0.89 2.14; Ta(s) -1.11 0.31 -0.71; Si(s) 0.46 -1.78 -0.07"}, "run_times": ["a search for a fragment's poses with the learned potential PET-MAD (97 atoms): 588 s on 16 vCPUs (AMD EPYC).", "relaxations with a learned potential, and not DFT (97 atoms): 28 s on one shared H100.", "rev-vdW-DF2 relaxation of a slab, 6 runs (87 to 97 atoms): 36 to 619 s each on 16 vCPUs (AMD EPYC, Intel Xeon).", "rev-vdW-DF2 single point on a slab, with a search for lower electronic states, 4 runs (87 to 97 atoms): 24 to 412 s each on 16 vCPUs (AMD EPYC, Intel Xeon).", "r²SCAN+rVV10 single point on a slab, with a search for lower electronic states, 2 runs (87 to 97 atoms): 109 to 171 s each on 16 vCPUs (AMD EPYC).", "optB88-vdW single point on a slab, with a search for lower electronic states, 2 runs (87 to 97 atoms): 45 to 189 s each on 16 vCPUs (AMD EPYC, Intel Xeon).", "RPBE single point on a slab, with a search for lower electronic states, 2 runs (87 to 97 atoms): 39 to 66 s each on 16 vCPUs (AMD EPYC).", "rev-vdW-DF2 force constants of an adsorbate by finite differences in the DFT code, 2 runs (97 atoms): 616 to 854 s each on 16 vCPUs (AMD EPYC, Intel Xeon)."]}